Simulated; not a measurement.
{"defect": "a dangling bond on Si, backed by three O", "passivant": "Sb in place of the Si", "place": "3.1 Å into the amorphous SiO₂ from interface 1, Si(001) under SiO₂", "stack": "SiO₂ on Si(001)", "series": ["one dangling bond's passivants (at H139, a dangling bond on Si, backed by three O) in a stack of SiO₂ on Si(001), by the passivant", "Sb in place of the Si on the dangling bonds in a stack of SiO₂ on Si(001)"], "model": "The clean cell has 258 atoms and is 12.2 × 12.2 Å in the plane. It repeats 18 Å of Si and 12 Å of amorphous SiO₂, with no vacuum. In the plane the Si has r²SCAN's lattice constant (a = 5.444 Å). The film is one small, fully bonded network of about 2.3 g/cm³, which stands in for the glass. The channel's atoms with one, two and three bonds to O number 2, 6 and 2 at interface 1, and 4, 5 and 2 at interface 2. The cell is one of 48 networks that were annealed by switching bonds under a model of springs, with six H atoms on chosen sorts of site. The learned potential PET-MAD relaxed the lowest, and r²SCAN chose among eight for a low energy, a clean gap, a small field in the channel and a usual density. The cell was aged until 47 anneals and pushes with PET-MAD proposed nothing that r²SCAN put 0.01 eV lower. r²SCAN then relaxed its atoms and its period. A real interface has many local structures, and this is only one.", "method": "Plane-wave PAW DFT in our DFT code, with waves that fade out about a cutoff of 510 eV and end at 561, the one k-point (¼, ¼, ¼) and 0.01 eV of Gaussian smearing. The meta-GGA r²SCAN and the screened hybrid HSE06 each relaxed all the atoms, at a fixed lattice. The learned potential PET-MAD, which knows no charge, relaxed 12 starts of the bare defect and 14 with the passivant, and proposed their forms. Rough neutral single points, and then the relaxed states' orbitals, suggested which charges could be stable with the Fermi level between about -1.6 and 2.7 eV on HSE06's scale below. No charge past ±4 was tried, nor past ±2 in a cell that differs from the clean one only by an O atom or an added H. r²SCAN relaxed the likeliest forms, and any that were built by rule, with the charge +1, 0 or −1 when bare and 0 or −2 with the passivant. HSE06 relaxed the lowest of them, and further starts. Each charge's lowest state was then solved again with a free spin and a search for lower electronic states. A charge counts only if it stays at the defect, and its periodic images are removed by this study's own solution of Komsa and Pasquarello's model for layered dielectrics. The single points are only of the charges that HSE06 holds. So small a cell can't show a shallow level. A layer's band edges are calculated apart, in the same functional on a k-mesh, and lined up by the potential at its inner atoms. They are the bulk material's, and lack a thin layer's confinement, though a monolayer's are those of the lone sheet. A crystal's have r²SCAN's shift from spin–orbit coupling, which nothing else has, and a glass's lie in the tails of its bands. No energy has vibrations or temperature.", "known_errors": "Against 10 measured activation energies of H₂'s reaction with dangling bonds and of the H's loss, with zero-point terms, HSE06 was 0.35 eV off on average (16% of their size). That missed our marks, but beat predicting no change between like cases. The others' mean misses were: HISS 0.36 eV (17%), r²SCAN 0.39 eV (18%). At the Si and Ge of a channel, its barriers counted from H₂ in the gas were on average 0.33 eV too low (21%), and its energies to free an H atom 0.48 eV too high (18%). Some of the measured barriers count from H₂ dissolved in the oxide, which could move that first error by 0.1 eV (6%) either way. Those are all in Si, SiGe, SiC or SiO₂, and no other material's, passivant's or step's energy was checked. r²SCAN's anharmonic X–H stretches were on average 2.6% from 12 measured ones, some of them on free surfaces. That failed our check, as it did no better between like cases than predicting no change. Against 10 measured levels of dangling bonds at Si and SiC under SiO₂, HSE06 was 0.58 eV off on average (28% of the gap). That failed our check, as it did no better between like cases than predicting no change. On Si its +1/0 levels were on average 0.31 eV too low (28%), and its 0/−1 levels 0.13 eV too high (12%). On SiC those of a C adatom over a second-layer C, which may not be the measured centre, were 2.01 eV too high (62%). Against 46 measured levels of main-group defects in bulk crystals, placed in the middle of such stacks' channels, HSE06 gave a value for 43, and was 0.13 eV off on average (7% of the gap). That missed our marks, but beat predicting no change between like cases. Against 24 measured levels of transition metals placed likewise, HSE06 was 0.18 eV off on average (13% of the gap). That passed our check. Against 9 measured levels in insulators, which are less surely assigned, HSE06 gave a value for 7, and was 0.54 eV off on average (8% of the insulator's calculated gap), mostly too low. That missed our marks, but beat predicting no change between like cases. Against 36 measured valence offsets at insulators, HSE06 was 0.73 eV off on average (36% of their size), mostly too low. That missed our marks, but beat predicting no change between like cases. HSE06's isotropic hyperfine couplings were a median of 22% from 9 measured ones. That missed our marks, but beat predicting no change between like cases. This stack's HSE06 barrier for holes from Si into amorphous SiO₂, as a mean over its interfaces, is 0.74 eV (17%) under the median of 4 laboratories' measurements. This stack's HSE06 barrier for electrons from the valence edge of Si into amorphous SiO₂, as a mean over its interfaces, is 0.49 eV (12%) under the median of 2 laboratories' measurements. A 4×4 k-mesh moved r²SCAN's formation energies of seven defects by up to 0.03 eV (about 1%) in a stack on Si that is 12 Å wide, and a Si vacancy's by 0.18 eV (about 5%) in one of 11 Å. The search for forms had one round unless the method says two, and it can miss a lower one, above all in a glass. After one round, a harder search put some charge over 0.1 eV lower in r²SCAN in 18 of 70 random defects, by 0.55 eV on average (19% of those formation energies) and up to 1.3. After two, a third round did so in 8 of 50 others, by 0.47 eV on average (23% of those formation energies) and up to 1.0. A state with fewer than two unpaired electrons had our DFT code's light search for lower electronic states, and its standard one lowered none of 180 such states. In 139 defects, VASP's r²SCAN levels on the same structures differed by 0.02 eV on average (0.8% of the first layer's HSE06 gap). In 73 cases drawn at random, a wider search from another seed found a passivated form over 0.1 eV lower in r²SCAN for 21, by up to 3.44 eV (74% of its binding energy). In 69 cases, VASP's r²SCAN binding energy on the same structures differed by 0.03 eV on average (0.5%).", "notes": ["Bare: The defect may have further levels in its own layer's wider gap, since a charge whose orbital lies in the bands of Si can't be kept on it here.", "Bare: At a level outside the gap of Si, one of the two charges would in time give its carrier to those bands. It stays at the defect here, since this thin cell's gap is wider or its own atoms hold it.", "With the passivant: Other charges were tried only in r²SCAN, which gave none that HSE06 took up. This cell can't show a shallow level.", "With the passivant: The defect may have further levels in its own layer's wider gap, since a charge whose orbital lies in the bands of Si can't be kept on it here."], "conventions": "Edges, levels and orbitals count from each functional's own valence edge of Si, where that layer comes nearest to the bare defect. A built-in field makes that edge vary with depth, which moves any energy that changes the charge. A binding energy is what it takes to remove the passivant, and a reaction energy is negative where passivation gives energy off. A solid element has its r²SCAN structure, a dense k-mesh, and no spin unless it's Cr, Mn, Fe, Co or Ni. An energy at an edge or at mid-gap has the Fermi level there in Si, and each defect in its lowest held charge. Atoms keep their numbers in the clean stack, added ones follow those, and z runs across the layers. Each near atom is at its periodic image nearest the defect, so a bond may cross the cell's edge. An IAO charge is an atom's charge in our DFT code's intrinsic atomic orbitals.", "band_edges_eV": {"HSE06": {"Si": {"valence": 0.0, "conduction": 1.13}, "amorphous SiO₂": {"valence": -3.65, "conduction": 3.82}}, "HISS": {"Si": {"valence": 0.0, "conduction": 1.41}, "amorphous SiO₂": {"valence": -4.15, "conduction": 4.39}}, "TASK": {"Si": {"valence": 0.0, "conduction": 1.0}, "amorphous SiO₂": {"valence": -3.45, "conduction": 5.05}}, "r²SCAN": {"Si": {"valence": 0.0, "conduction": 0.76}, "amorphous SiO₂": {"valence": -3.07, "conduction": 3.3}}, "G₀W₀ from HSE06, in the bulk crystal, on HSE06's scale, with no like correction to the defect's levels": {"known_error": "G₀W₀'s edges aren't shown to be better than the hybrids'. It has no vertex terms or vibrations, its gap of Si is 1.41 eV, or 26% over the 1.12 measured at room temperature, and a start from r²SCAN made seven crystals' gaps 6 to 15% narrower.", "Si": {"valence": -0.55, "conduction": 0.86}}}, "reaction_energy_at_mid-gap_eV": {"exchanging atoms with rhombohedral Sb and Si": {"HSE06": 1.33, "HISS": 1.5, "r²SCAN": 1.33}}, "effect on the gap of Si": {"bare, it has a deep level in the gap; with the passivant, it is neutral across the gap": ["HSE06", "HISS"], "bare, it is neutral across the gap; with the passivant, it is neutral across the gap": ["r²SCAN"]}, "lowest_held_charges_as_the_Fermi_level_rises_through_that_gap": {"bare": {"HSE06": ["+1", "0"], "HISS": ["+1", "0"], "TASK": ["0"], "r²SCAN": ["0"]}, "passivated": {"HSE06": ["0"], "HISS": ["0"], "r²SCAN": ["0"]}}, "charge_transition_levels_eV": {"bare": {"+1/0": {"HSE06": 0.26, "HISS": 0.43, "TASK": -0.47, "r²SCAN": -0.15}, "0/−1": {"HSE06": 1.52, "HISS": 1.89, "TASK": 1.5, "r²SCAN": 1.3}}, "passivated": "No deep level was found."}, "agreement_of_the_functionals": {"all_give_the_reaction_with_the_elements_one_sign": true, "all_give_one_effect_on_the_gap": false}, "bare_at_mid-gap_in_HSE06": [{"charge": "0", "net_spin_moment_mu_B": 1, "atoms": [{"atom": "Si138", "bonds_angstrom": {"O241": 1.62, "O177": 1.626, "O176": 1.65}, "bond_angles_degrees": [107.8, 108.0, 110.8], "iao_charge": 1.4, "iao_charge_in_the_clean_stack": 1.56}], "largest_move_of_a_host_atom_angstrom": {"within 5 Å": 0.02, "beyond": 0.01}, "hirshfeld_spins": {"Si138": 0.72}, "hyperfine_couplings_MHz": [{"atom": "Si138", "isotope": "Si-29", "isotropic": -1276.7, "principal_values": [-1395.9, -1217.4, -1216.9]}, {"atom": "O241", "isotope": "O-17", "isotropic": -103.3, "principal_values": [-119.1, -96.1, -94.8]}, {"atom": "O177", "isotope": "O-17", "isotropic": -98.4, "principal_values": [-112.1, -92.1, -91.0]}, {"atom": "O176", "isotope": "O-17", "isotropic": -78.4, "principal_values": [-100.7, -67.8, -66.8]}], "localised_orbitals": [{"eV": -0.97, "spin": "up", "filling": 1.0, "share_on_the_near_atoms": 0.77, "largest_shares": {"Si138": 0.51, "O176": 0.08}}], "included_correction_for_periodic_images_eV": 0.0}], "passivated_in_HSE06": [{"charge": "0", "net_spin_moment_mu_B": 0, "atoms": [{"atom": "Sb259", "bonds_angstrom": {"O241": 1.924, "O177": 1.93, "O176": 1.977}, "bond_angles_degrees": [93.4, 93.7, 95.4], "iao_charge": 1.58}], "new_bonds_angstrom": {"O176–Sb259": 1.98, "O177–Sb259": 1.93, "O241–Sb259": 1.92}, "largest_move_of_a_host_atom_angstrom": {"within 5 Å": 0.18, "beyond": 0.07}, "included_correction_for_periodic_images_eV": 0.0, "near_atoms_angstrom": {"Sb259": [0.0, 0.0, 0.0], "O241": [1.26, -1.19, 0.83], "O177": [0.24, 1.37, 1.34], "O176": [1.3, 0.8, -1.25], "Si148": [1.64, 2.31, -1.75], "Si157": [1.34, 2.06, 2.28], "H141": [-0.48, -3.41, 0.15], "O140": [-1.22, -3.17, 0.72], "Si167": [2.31, -2.0, 1.71], "O256": [-1.63, 1.7, -2.71], "O207": [0.25, 3.2, -1.71], "O247": [-2.16, 2.91, -0.49], "O182": [-0.63, -0.42, -3.6], "O208": [2.85, 1.97, 1.67], "Si166": [-1.36, 3.06, -1.89], "O183": [0.15, -2.79, -2.75], "O232": [2.67, 3.06, -0.76]}}], "charges_tried_and_not_held_with_the_passivant": {"r²SCAN": {"−2": "an electron lay in the stack's own empty states, wholly or in part"}}, "run_times": ["r²SCAN relaxation in our DFT code, 11 runs (257 to 258 atoms): 66 to 513 s each on 16 vCPUs (AMD EPYC, Intel Xeon, Intel Xeon 6975P-C).", "search of the defect's forms with the learned potential PET-MAD, 2 runs (257 atoms): 219 to 223 s each on 16 vCPUs (AMD EPYC, Intel Xeon).", "r²SCAN single point with a search for lower states in our DFT code, 5 runs (257 to 258 atoms): 104 to 256 s each on 16 vCPUs (AMD EPYC, AMD EPYC 9755).", "r²SCAN rough single points on the proposed forms in our DFT code, 4 runs (257 atoms): 17 to 249 s each on 16 vCPUs (AMD EPYC, Intel Xeon).", "HSE06 relaxation in our DFT code (258 atoms): 20 s on one H100.", "HSE06 single point with a search for lower states in our DFT code, 4 runs (257 to 258 atoms): 34 to 40 s each on one H200.", "HSE06 relaxation in our DFT code, 3 runs (257 atoms): 20 to 23 s each on one H200.", "HISS single point with a search for lower states in our DFT code, 4 runs (257 to 258 atoms): 52 to 60 s each on one H200.", "TASK single point with a search for lower states in our DFT code, 2 runs (257 atoms): 14 to 22 s each on one H200.", "TASK single point with a search for lower states in our DFT code, 2 runs (257 to 258 atoms): 103 to 149 s each on 16 vCPUs (AMD EPYC).", "HSE06 relaxation in our DFT code (257 atoms): 659 s on 16 vCPUs (AMD EPYC 9755).", "HSE06 single point with a search for lower states in our DFT code (257 atoms): 1,231 s on 32 vCPUs (Intel Xeon).", "HISS single point with a search for lower states in our DFT code (257 atoms): 1,393 s on 32 vCPUs (AMD EPYC 9755)."]}